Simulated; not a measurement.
{"formula": "CoAsO4", "space_group": "I4_1md", "property": "Raman spectrum", "method": {"name": "harmonic modes at Γ, from force constants and Born charges by perturbation theory in r²SCAN+U, and Raman tensors by perturbation theory in r²SCAN, with Placzek's formula for a powder's areas at 532 nm and 300 K, off resonance", "program": "The DFT code, with our own scripts for the modes, their symmetries and their areas", "known_error": "In our tests on 40 insulators, half of 110 measured Raman lines were met within 1.4%, and nine in ten within 7%; the line of largest area was the one that is measured strongest in 8 of 10 crystals (whose spectra we took from memory), and no efficiency was set against a measured one."}, "notes": ["Strongest means of largest area. Widths aren't calculated, and a narrow line may stand taller.", "Only a few kinds of bond are examined in naming a mode's motion, so it may also stretch others.", "Polar modes are given at their transverse frequencies, with only the Raman area that is scattered within about 15 cm⁻¹ of those. Their longitudinal and oblique waves scatter at other frequencies, and are left out of the lines, the total and the shares.", "The remaining notes are on the crystal's structure and ground state.", "In a compound of low-spin Fe, Co or Ni without moments, the gap in r²SCAN+U can be too wide as well as too narrow."], "caution": "Some of these results are doubtful; see the notes after them.", "values": {"lines_allowed_by_symmetry": 22, "strongest_line_cm-1": 845, "strongest_line_percent_of_area": 36, "strongest_line_efficiency_1e-9_per_cm_per_sr": 590, "total_efficiency_1e-9_per_cm_per_sr": 1600, "lines": [{"frequency_cm-1": 124, "symmetry": "B2", "area_percent_of_strongest": 13, "kinetic_energy_and_motion": "O 100%"}, {"frequency_cm-1": 214, "symmetry": "E", "area_percent_of_strongest": 6, "kinetic_energy_and_motion": "O 43%, As 33%, Co 25%"}, {"frequency_cm-1": 258, "symmetry": "E", "area_percent_of_strongest": 1, "kinetic_energy_and_motion": "As 66%, O 20%"}, {"frequency_cm-1": 260, "symmetry": "B1", "area_percent_of_strongest": "<1", "kinetic_energy_and_motion": "As 58%, Co 33%"}, {"frequency_cm-1": 321, "symmetry": "B2", "area_percent_of_strongest": 11, "kinetic_energy_and_motion": "O 100%"}, {"frequency_cm-1": 329, "symmetry": "E", "area_percent_of_strongest": 10, "kinetic_energy_and_motion": "O 67%, As 26%"}, {"frequency_cm-1": 356, "symmetry": "E", "area_percent_of_strongest": 8, "kinetic_energy_and_motion": "O 56%, Co 44%"}, {"frequency_cm-1": 375, "symmetry": "E", "area_percent_of_strongest": 3, "kinetic_energy_and_motion": "Co 59%, As 27%"}, {"frequency_cm-1": 453, "symmetry": "A1", "area_percent_of_strongest": 3, "kinetic_energy_and_motion": "As 49%, Co 43%"}, {"frequency_cm-1": 457, "symmetry": "B1", "area_percent_of_strongest": 9, "kinetic_energy_and_motion": "Co 56%, As 36%"}, {"frequency_cm-1": 568, "symmetry": "A1", "area_percent_of_strongest": 14, "kinetic_energy_and_motion": "O 86%; stretches As–O"}, {"frequency_cm-1": 571, "symmetry": "E", "area_percent_of_strongest": 17, "kinetic_energy_and_motion": "O 96%; stretches As–O"}, {"frequency_cm-1": 619, "symmetry": "E", "area_percent_of_strongest": 12, "kinetic_energy_and_motion": "O 98%; stretches Co–O"}, {"frequency_cm-1": 631, "symmetry": "B1", "area_percent_of_strongest": "<1", "kinetic_energy_and_motion": "O 89%; stretches Co–O"}, {"frequency_cm-1": 664, "symmetry": "A1", "area_percent_of_strongest": 22, "kinetic_energy_and_motion": "O 78%, Co 19%; stretches Co–O"}, {"frequency_cm-1": 672, "symmetry": "E", "area_percent_of_strongest": 6, "kinetic_energy_and_motion": "O 95%; stretches As–O and Co–O"}, {"frequency_cm-1": 675, "symmetry": "B1", "area_percent_of_strongest": "<1", "kinetic_energy_and_motion": "O 96%; stretches Co–O and As–O"}, {"frequency_cm-1": 717, "symmetry": "E", "area_percent_of_strongest": "<1", "kinetic_energy_and_motion": "O 80%; stretches Co–O"}, {"frequency_cm-1": 741, "symmetry": "A1", "area_percent_of_strongest": 33, "kinetic_energy_and_motion": "O 98%; stretches Co–O and As–O"}, {"frequency_cm-1": 798, "symmetry": "B1", "area_percent_of_strongest": "<1", "kinetic_energy_and_motion": "O 99%; stretches As–O"}, {"frequency_cm-1": 845, "symmetry": "A1", "area_percent_of_strongest": 100, "kinetic_energy_and_motion": "O 97%; stretches Co–O and As–O"}, {"frequency_cm-1": 859, "symmetry": "B1", "area_percent_of_strongest": 5, "kinetic_energy_and_motion": "O 99%; stretches Co–O"}], "optical_modes_by_where_symmetry_allows_them": {"Raman": "6B1 + 2B2", "Raman and infrared": "5A1 + 9E", "neither Raman nor infrared": "2A2"}, "mean_electronic_permittivity": 5.85}, "structure": {"cell": {"a": 6.149, "c": 5.677}, "sites": [["Co", "4a", 0, 0, 0], ["As", "4a", 0, 0, 0.4877], ["O", "8b", 0, 0.1908, 0.7369], ["O", "8b", 0, 0.1927, 0.2533]], "relaxed_in": "r²SCAN+U (U = 2.3 eV on Co)", "starting_structure": "a calculated one from the Alexandria database"}, "ground_state": {"method": "r²SCAN+U", "program": "dft", "energy_above_hull_meV_per_atom": 29, "magnetic_order": "none"}, "notes_on_the_results": {"notes": ["In the vibration at 845 cm⁻¹, with the largest move of an atom taken as 0.1 Å, the first-order changes of length include −0.02 to +0.09 Å for As–O (1.78 to 1.90 Å long, and changing most at 1.78) and −0.10 to +0.04 Å for Co–O (1.86 to 1.90 Å long, and changing most at 1.89).", "For the three strongest lines, the sites with at least 15% of the kinetic energy are: O2 (90%) in the A1 line at 845 cm⁻¹; O1 (70%) and O2 (28%) in the A1 line at 741 cm⁻¹; O2 (57%), O1 (21%) and Co (19%) in the A1 line at 664 cm⁻¹. An element's sites are numbered in the structure's order.", "With a least direct gap of only 1.19 eV in r²SCAN, the Raman strengths are rough, and in our test a gap of 1.2 eV gave ZnO the wrong strongest line. They grow fast as a gap narrows, so any error in the gap shows in them, and a laser of 2.33 eV that is near the real gap, or above it, gives other strengths, by resonance.", "A separate calculation of its harmonic spectrum, by frozen waves, found no imaginary mode at its own wavevectors.", "The remaining notes are on the crystal's structure and ground state.", "Learned potentials relaxed some other structures of this formula and put them higher, and DFT didn't calculate them, so one may still be lower."]}, "run_times": {"this_property": ["r²SCAN+U DFPT Γ-point phonons, permittivity and Born charges with their ground state (12 atoms, 144 k-points, further k-points of its own for the field's response): 29 s on 16 vCPUs (AMD EPYC).", "r²SCAN DFPT Raman tensors and χ⁽²⁾ with their ground state (12 atoms, 5×5×5 k-mesh, further k-points of its own for the field's response): 67 s on 16 vCPUs (Intel Xeon).", "r²SCAN single point, 2 runs (12 atoms): 8 s (5×5×5 k-mesh) and 11 s (7×7×7 k-mesh) on 4 vCPUs (AMD EPYC).", "r²SCAN single point with band energies, 3 runs (12 atoms, 7×7×7 k-mesh): from 20 s (bands at 61 k-points) to 23 s (bands at 29 k-points) on 4 vCPUs (Intel Xeon), summing to 65 s.", "Together these used 31 vCPU-minutes."]}}